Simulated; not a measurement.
{"formula": "Ca4In3Ge", "space_group": "P4/mmm", "property": "optical response and colour of a metal", "method": {"name": "r²SCAN", "program": "dft", "known_error": "In our tests on 21 metals, its reflectance near 633 nm missed the measured one by 4 percentage points in the median, but by 19 to 28 in copper, TiN and AuAl₂, and in an earlier test by 38 in VN."}, "notes": ["The spectrum is that of independent particles, without local fields or spin–orbit coupling. The free electrons' damping isn't calculated, but taken as 0.1 eV. The transitions between bands are smeared by 0.1 eV, and their lifetimes, which would smooth peaks and dips, are left out.", "A reflectance is a flat surface's at normal incidence, and the colour is that of its mirror reflection in daylight. They and ε are means over polarisations. The film is free-standing and has that mean ε, and the sunlight is AM1.5G. The sphere is far smaller than the wavelength, and a value for a range is a mean over photon energy. The dip is the lowest clear local minimum from 390 to 750 nm, and its place is only rough.", "The lowest plasmon is taken as the first energy at which ε₁ rises through zero with an ε₂ under 2, or under 5 if that zero is sharp. The strongest peak of energy loss can lie far higher. Over 8 eV ε₁ often grazes zero, so the plasmon can be many eV wide, and another zero could have counted. Its energy hasn't been tested against measurement."], "values": {"unscreened_plasma_energy_of_free_electrons_eV": 5.67, "least_unscreened_plasma_energy_over_polarisations_eV": 5.57, "polarisation_of_plasmon_and_onset": "none, as they are those of the mean ε", "lowest_plasmon_eV": 11.74, "interband_onset_eV": null, "reflectance_percent": {"450 nm": 50, "550 nm": 62, "633 nm": 69, "650 nm": 70}, "permittivity_at_633_nm": {"ε1": -11, "ε2": 10}, "dip_in_reflectance": {"wavelength_nm": 460, "reflectance_percent": 49}, "interband_ε2": {"0.5 eV": 59, "0.75 eV": 25, "1 eV": 21, "1.25 eV": 14, "1.5 eV": 17, "2 eV": 9.4, "3 eV": 8.5, "5 eV": 4.3}, "plasmonic_quality_−ε1/ε2_at_633_nm": 1.0, "colour_CIELAB": {"L*": 83, "a*": 4, "b*": 11, "C*": 12}, "sunlight_absorbed_by_an_opaque_piece_percent": 31, "daylight_through_a_10_nm_film_percent": 42, "width_of_hyperbolic_range_eV": 0.0, "absorption_of_a_small_sphere_in_water_um2_per_um3": {"400 to 700 nm": 27, "700 to 1350 nm": 5.2}, "mean_interband_ε2_from_800_to_2500_nm": 23}, "structure": {"cell": {"a": 3.759, "c": 15.362}, "sites": [["Ca", "2g", 0, 0, 0.1277], ["Ca", "2g", 0, 0, 0.3884], ["In", "1c", 0.5, 0.5, 0], ["In", "2h", 0.5, 0.5, 0.2552], ["Ge", "1d", 0.5, 0.5, 0.5]], "relaxed_in": "r²SCAN", "starting_structure": "a calculated one from the Alexandria database"}, "ground_state": {"method": "r²SCAN", "program": "dft", "energy_above_hull_meV_per_atom": 74, "magnetic_order": "none"}, "notes_on_the_results": {"notes": ["The free electrons' plasma energy is 5.67 eV (5.7 across c and 5.6 along c). With the transitions between bands, the lowest plasmon lies at 11.74 eV, where the mean ε₁ rises through zero and ε₂, with the free electrons' part, is 0.24.", "Up to 8 eV, the mean ε₂ of the transitions between bands has a local peak of 9.4 at 2.8 eV. It is already over 1 at 0.3 eV, the lowest energy that is looked at, so no onset is given. A clear window, in which it stays under 1 just above the plasmon, is looked for only where the plasmon lies under 5 eV.", "At 633 nm, depending on the polarisation, it reflects 71% across c and 66% along c, a contrast of 5 points.", "The absorption of a small sphere of it in water has no strong, clear peak between 0.5 and 5 eV, but rises to 101 μm² per μm³ by 5 eV. The sphere's plasmon needs ε₁ near −3.5 and a small ε₂."]}, "run_times": {"this_property": ["r²SCAN single point with independent-particle optics (8 atoms, 256 k-points, 128-point k-mesh for the optics, 130 bands, k·p interpolation between the k-points): 81 s on 4 vCPUs (Intel Xeon)."]}}